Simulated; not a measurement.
{"formula": "Zn2Ga4Al", "space_group": "R-3m", "property": "Bader charges", "method": {"name": "r²SCAN, with Bader's analysis of the density", "program": "our DFT code", "known_error": "In our tests on over 100 crystals, our DFT code's and VASP's mean charges of an element differed by 0.01 e in the median, and by about 0.3 e at most, in perchlorates, where our DFT code's match a calculation with all the electrons."}, "notes": ["Sites are numbered by element in the order of the structure's list, and are given only where an element's atoms differ by 0.05 e or more.", "A Bader charge is not an oxidation state: in a salt it's usually smaller, and in an alloy it also counts how the atoms share the space.", "Our own script averages the atoms' charges, and gives any maximum of the density on a bond between two like atoms of a non-metal or metalloid to those atoms.", "Electrons between the atoms, as in an electride, count as an atom's unless the density has a maximum there."], "structure": {"cell": {"a": 2.837, "c": 51.1}, "sites": [["Zn", "6c", 0, 0, 0.2374], ["Ga", "6c", 0, 0, 0.1416], ["Ga", "6c", 0, 0, 0.288], ["Al", "3a", 0, 0, 0]], "relaxed_in": "r²SCAN", "starting_structure": "a calculated one from the Alexandria database"}, "values": {"mean_charges_e": {"Zn": 0.03, "Ga": -0.11, "Al": 0.39}, "charges_of_unlike_sites_e": {"Ga1": -0.02, "Ga2": -0.21}, "mean_basin_volumes_Å3": {"Zn": 16.5, "Ga": 17.9, "Al": 14.4}}, "ground_state": {"method": "r²SCAN", "program": "our DFT code", "energy_above_hull_meV_per_atom": 131, "magnetic_order": "none"}, "run_times": {"this_property": ["Our DFT code, r²SCAN single point with Bader charges (7 atoms, 784 k-points): 13 s on 4 vCPUs (AMD EPYC)."]}}